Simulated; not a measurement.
{"formula": "Nb(O2)F5", "space_group": "Imm2", "property": "orbital make-up of the electronic states", "method": {"name": "r²SCAN+rVV10, with Löwdin's projections of the states", "program": "our DFT code", "known_error": "In our tests on 61 crystals, our DFT code and VASP agreed within 0.05 eV on a centre and 1 point on a share nine times in ten, but another choice of orbitals often changes a share by 10 to 60% of itself, and typically moves a centre by 0.1 eV, or by 0.3 for an early metal's d and 0.7 for a metal's p."}, "notes": ["Our DFT code projects the states on free atoms' orbitals, made orthogonal by Löwdin's method, and our own script averages over energy, so counts and shares are approximate.", "A shell's centre is the mean energy of the middle 80% of its filled states, over all its element's atoms, and its marks are the means around their 10% and 90% points. Its count includes its share of the bonds, so a formally empty shell has one too.", "What a shell has below the lowest energy that is counted, as in the 2s bands of N, O and F, is left out, so its count can be short.", "Energies are from the valence-band top, and states are counted down to −12 eV. A shell may have gaps between its marks, so its centre is a mean and needn't be a level. Weight in a distant band can pull a mark far out, and the centre too.", "The shares of the highest filled and the lowest empty state are means over any states that are degenerate with them. Those within 0.3 eV can differ, since a flatter band nearby can outweigh that state.", "The rest of the states lies in shells that aren't named, such as most elements' outer s, or in no orbital, as between the atoms. Most metals' empty p shells aren't projected on, so their neighbours' counts and shares take in part of that weight.", "The remaining notes are on the crystal's structure and ground state.", "Where the moments lie on non-metals, the gap in r²SCAN+rVV10 can be far narrower than a hybrid functional's.", "r²SCAN+rVV10 can choose the wrong magnetic order, or give one to a crystal that really has none."], "structure": {"cell": {"a": 7.069, "b": 8.04, "c": 4.24}, "sites": [["Nb", "2a", 0, 0, 0], ["O", "2b", 0, 0.5, 0.073], ["O", "2b", 0, 0.5, 0.7883], ["F", "2a", 0, 0, 0.4474], ["F", "8e", 0.1815, 0.1598, 0.9106]], "relaxed_in": "r²SCAN+rVV10", "starting_structure": "a calculated one from the Alexandria database"}, "values": {"filled_shells": {"Nb 4d": {"electrons_per_atom": 2.2, "centre_eV": -5.96, "lower_mark_eV": -7.2, "upper_mark_eV": -4.6}, "O 2p": {"electrons_per_atom": 3.7, "centre_eV": -4.47, "lower_mark_eV": -7.0, "upper_mark_eV": 0.0}, "F 2p": {"electrons_per_atom": 5.4, "centre_eV": -4.55, "lower_mark_eV": -6.5, "upper_mark_eV": -3.3}}, "shares_within_0.3_eV_of_the_valence_band_top_percent": {"O 2p": 99, "F 2p": 1}, "shares_within_0.3_eV_of_the_conduction_band_bottom_percent": {"Nb 4d": 70, "F 2p": 23, "O 2p": 3, "the rest": 4}, "shares_of_the_highest_filled_state_percent": {"O 2p": 99, "F 2p": 1}, "shares_of_the_lowest_empty_state_percent": {"Nb 4d": 73, "F 2p": 23, "O 2p": 1, "the rest": 3}}, "ground_state": {"method": "r²SCAN+rVV10", "program": "our DFT code", "energy_above_hull_meV_per_atom": 67, "magnetic_order": "antiferromagnetic"}, "run_times": {"this_property": ["Our DFT code, r²SCAN+rVV10 single point with density of states (16 atoms, 100 k-points, 968-point k-mesh for the density of states, spin-polarised): 67 s on 16 vCPUs (AMD EPYC)."]}}